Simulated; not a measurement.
{"formula": "Ti4Ta3Nb4", "space_group": "C2/m", "property": "relaxed structure and formation energy", "method": {"name": "r²SCAN", "program": "dft", "known_error": "On alloys and other crystals with few anions or none in our tests, it missed measured formation enthalpies by 0.05 eV per atom and volumes by 1.5% on average. Its competing phases and elements may have used any of our builds. Put on one zero, their energies agreed within 0.13 meV per atom in nine of ten, but about one magnetic run in fifty ended in another state."}, "notes": ["A learned potential took the relaxation's first steps, and DFT finished it. No distortion of lower symmetry was looked for, except any that an order of spins or orbitals brings, so the crystal may be unstable against one.", "The values with spin–orbit coupling rest on a further run, with no atom moved and the spins started along c. All the others leave it out.", "The hull is built from a list of measured and predicted phases of these elements, in the same method. Most of those were relaxed by a learned potential and then loosely by DFT, which in a few left the potential's cell as it was.", "In our tests the cohesive energies of 22 transition metals missed by 0.4 eV per atom on average, and a compound carries its elements' errors in proportion.", "The states at the Fermi level are averaged over about 0.1 eV.", "A label such as Ti1 counts that element's sites, in the structure's order.", "The formation energy is relative to ω-Ti (lower in r²SCAN than its usual form), bcc Ta and bcc Nb.", "Our list of phases has no other structure of this formula, so none was compared."], "caution": "Some of these results are doubtful; see the notes after them.", "values": {"formation_energy_eV_per_atom": 0.039, "energy_above_hull_meV_per_atom": 43, "cohesive_energy_eV_per_atom": 6.17, "band_gap_eV": 0.0, "states_at_fermi_level_per_eV_per_atom": 1.38, "unenhanced_sommerfeld_coefficient_mJ_per_K2_per_mol_of_atoms": 3.25, "density_g_per_cm3": 9.41, "volume_Å3_per_atom": 17.74, "magnetic_order": "antiferromagnetic", "kind_of_order_is_decided_in_this_method": true, "net_moment_μB_per_formula_unit": 0.0, "formation_energy_with_spin_orbit_eV_per_atom": 0.036, "band_gap_with_spin_orbit_eV": 0.0, "states_at_fermi_level_with_spin_orbit_per_eV_per_atom": 1.38, "dimensions_of_bonding": 3, "is_polar": false, "nearest_neighbours_Å": {"Ti–Nb": 2.78, "Ta–Nb": 2.79}, "neighbours": {"Ti1": "6 Nb (3 at 2.81 to 2.84 and 3 at 3.31 to 3.33 Å), 2 Ti at 2.87 Å and 6 Ta at 2.88 to 3.25 Å", "Ti2": "6 Nb (3 at 2.78 to 2.87 and 3 at 3.30 to 3.35 Å), 6 Ti (2 at 2.87, 2 at 2.91 and 2 at 3.24 Å) and 2 Ta at 2.89 and 3.15 Å", "Ta1": "8 Nb (4 at 2.82 and 4 at 3.30 Å), 2 Ta at 2.87 Å and 4 Ti (2 at 2.91 and 2 at 3.25 Å)", "Ta2": "6 Nb (3 at 2.79 to 2.84 and 3 at 3.35 to 3.36 Å), 2 Ta at 2.87 Å and 6 Ti at 2.88 to 3.18 Å", "Nb1": "8 Ti (4 at 2.78 to 2.87 and 4 at 3.30 to 3.35 Å), 4 Ta (2 at 2.79 and 2 at 3.36 Å) and 2 Nb at 2.87 Å", "Nb2": "4 Ti (2 at 2.81 and 2 at 3.33 Å), 6 Ta (3 at 2.82 to 2.84 and 3 at 3.30 to 3.35 Å) and 4 Nb (2 at 2.87, 1 at 2.88 and 1 at 3.28 Å)"}, "lowest_mixture_of_other_formulas": [{"formula": "Ta2Nb3", "space_group": "C2/m", "share_of_atoms": 0.606, "formation_energy_eV_per_atom": -0.005, "structure_is_by_analogy": true}, {"formula": "Ti", "share_of_atoms": 0.364}, {"formula": "Ta", "space_group": "P-42_1m", "share_of_atoms": 0.03, "formation_energy_eV_per_atom": -0.01, "lies_below_the_elements_reference": true, "structure_is_from": "the Materials Project"}], "energy_above_that_mixture_meV_per_atom": 43}, "structure": {"cell": {"a": 29.709, "b": 4.593, "c": 2.868, "beta": 94.46}, "sites": [["Ti", "4i", 0.0914, 0, 0.7009], ["Ti", "4i", 0.2739, 0, 0.2077], ["Ta", "2a", 0, 0, 0], ["Ta", "4i", 0.3633, 0, 0.8731], ["Nb", "4i", 0.1821, 0, 0.4493], ["Nb", "4i", 0.4544, 0, 0.6396]], "relaxed_in": "r²SCAN", "before_relaxation": {"source": "a calculated one from the Alexandria database", "space_group": "C2/m", "cell": {"a": 29.697, "b": 4.63, "c": 2.858, "beta": 93.9}, "sites": [["Ti", "4i", 0.0918, 0, 0.6973], ["Ti", "4i", 0.2734, 0, 0.2151], ["Ta", "2a", 0, 0, 0], ["Ta", "4i", 0.363, 0, 0.8776], ["Nb", "4i", 0.1824, 0, 0.4391], ["Nb", "4i", 0.454, 0, 0.6386]]}}, "notes_on_the_results": {"notes": ["The relaxed crystal is itself among the listed phases, one from Alexandria.", "DFT often gives a metal weak moments that the real one lacks, so this one's may not be real."]}, "run_times": {"relaxation_and_ground_state": ["The learned potential PET-MAD, first guess at the structure, which DFT may not use (11 atoms): 17 s on 4 vCPUs (AMD EPYC).", "r²SCAN single point, 5 runs (11 atoms): from 14 s (168 k-points, light settings) to 25 s (50 k-points, spin-polarised) on 4 vCPUs (AMD EPYC), summing to 93 s.", "r²SCAN single point, 16 runs: from 13 s (11 atoms, 168 k-points, spin-polarised, light settings) to 48 s (22 atoms, 288 k-points, spin-polarised) on 16 vCPUs (AMD EPYC), summing to 5.8 min.", "r²SCAN relaxation, 8 runs: from 31 s (11 atoms, 480 k-points, 5 steps) to 92 s (22 atoms, 288 k-points, spin-polarised, 5 steps) on 16 vCPUs (AMD EPYC), summing to 7.8 min.", "r²SCAN single point with band energies (22 atoms, 288 k-points, bands at 180 k-points, spin-polarised): 1.8 min on 16 vCPUs (AMD EPYC).", "r²SCAN single point with density of states (22 atoms, 49 k-points, 392-point k-mesh for the density of states, spin-polarised): 39 s on 16 vCPUs (AMD EPYC).", "r²SCAN+SOC single point with density of states (22 atoms, 49 k-points, 392-point k-mesh for the density of states): 2.6 min on 16 vCPUs (AMD EPYC).", "Together these used 5.1 vCPU-hours."]}}